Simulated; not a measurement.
{"formula": "YAgSeS", "space_group": "Cmm2", "property": "orbital make-up of the electronic states", "method": {"name": "r²SCAN, with Löwdin's projections of the states", "program": "our DFT code", "known_error": "In our tests on 61 crystals, our DFT code and VASP agreed within 0.05 eV on a centre and 1 point on a share nine times in ten, but another choice of orbitals often changes a share by 10 to 60% of itself, and typically moves a centre by 0.1 eV, or by 0.3 for an early metal's d and 0.7 for a metal's p."}, "notes": ["Our DFT code projects the states on free atoms' orbitals, made orthogonal by Löwdin's method, and our own script averages over energy, so counts and shares are approximate.", "A shell's centre is the mean energy of the middle 80% of its filled states, over all its element's atoms, and its marks are the means around their 10% and 90% points. Its count includes its share of the bonds, so a formally empty shell has one too.", "Energies are from the valence-band top, and states are counted down to −12 eV, or −17 for Y 4d, Se 4p and S 3p. A shell may have gaps between its marks, so its centre is a mean and needn't be a level. Weight in a distant band can pull a mark far out, and the centre too.", "The shares of the highest filled and the lowest empty state are means over any states that are degenerate with them. Those within 0.3 eV can differ, since a flatter band nearby can outweigh that state.", "The rest of the states lies in shells that aren't named, such as most elements' outer s, or in no orbital, as between the atoms. At the lowest empty state it is so large that the named shells are a poor description. Most metals' empty p shells aren't projected on, so their neighbours' counts and shares take in part of that weight.", "The d shell of Y is wide enough to take in part of the neighbours' states, so its weight in the filled states can be too high.", "These states are calculated without spin–orbit coupling, which would split Se 4p.", "The remaining notes are on the crystal's structure and ground state.", "r²SCAN puts Cu's and Ag's filled d levels too high, so such a compound's gap is typically 0.6 to 1.1 eV too narrow, and can close."], "structure": {"cell": {"a": 9.187, "b": 9.682, "c": 4.173}, "sites": [["Ag", "4c", 0.25, 0.25, 0], ["Y", "2a", 0, 0, 0.1797], ["Y", "2b", 0, 0.5, 0.7296], ["Se", "4e", 0, 0.2032, 0.6828], ["S", "4d", 0.3008, 0, 0.2236]], "relaxed_in": "r²SCAN", "starting_structure": "a calculated one from the Open Quantum Materials Database"}, "values": {"filled_shells": {"Ag 4d": {"electrons_per_atom": 9.8, "centre_eV": -3.72, "lower_mark_eV": -4.7, "upper_mark_eV": -1.9}, "Y 4d": {"electrons_per_atom": 1.8, "centre_eV": null, "lower_mark_eV": null, "upper_mark_eV": -1.5}, "Se 4p": {"electrons_per_atom": 4.8, "centre_eV": -2.77, "lower_mark_eV": -4.7, "upper_mark_eV": -0.9}, "S 3p": {"electrons_per_atom": 4.9, "centre_eV": -3.0, "lower_mark_eV": -4.8, "upper_mark_eV": -1.0}}, "shares_within_0.3_eV_of_the_valence_band_top_percent": {"S 3p": 39, "Se 4p": 36, "Ag 4d": 22, "Y 4d": 1, "the rest": 3}, "shares_within_0.3_eV_of_the_conduction_band_bottom_percent": {"Y 4d": 58, "Se 4p": 5, "S 3p": 2, "Ag 4d": 1, "the rest": 34}, "shares_of_the_highest_filled_state_percent": {"S 3p": 40, "Se 4p": 36, "Ag 4d": 21, "the rest": 2}, "shares_of_the_lowest_empty_state_percent": {"Y 4d": 47, "S 3p": 3, "Se 4p": 3, "Ag 4d": 1, "the rest": 46}}, "ground_state": {"method": "r²SCAN", "program": "our DFT code", "energy_above_hull_meV_per_atom": 21, "magnetic_order": "none"}, "notes_on_the_results": {"notes": ["Part of Y 4d lies far down, among the s bands, which pull its lower mark down to −11.7 eV, and can pull its centre too, which comes out at −3.89 eV, so neither is given as a value."]}, "run_times": {"this_property": ["Our DFT code, r²SCAN single point with density of states (8 atoms, 96 k-points, 1,053-point k-mesh for the density of states): 20 s on 16 vCPUs (AMD EPYC)."]}}